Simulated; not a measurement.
{"formula": "Sr2In3", "space_group": "Cmce", "property": "Bader charges", "method": {"name": "r²SCAN, with Bader's analysis of the density", "program": "our DFT code", "known_error": "In our tests on over 100 crystals, our DFT code's and VASP's mean charges of an element differed by 0.01 e in the median, and by about 0.3 e at most, in perchlorates, where our DFT code's match a calculation with all the electrons."}, "notes": ["Sites are numbered by element in the order of the structure's list, and are given only where an element's atoms differ by 0.05 e or more.", "A Bader charge is not an oxidation state: in a salt it's usually smaller, and in an alloy it also counts how the atoms share the space.", "Our own script averages the atoms' charges, and gives any maximum of the density on a bond between two like atoms of a non-metal or metalloid to those atoms.", "Electrons between the atoms, as in an electride, count as an atom's unless the density has a maximum there."], "caution": "The crystal's structure or ground state is in some doubt; see the notes after the results.", "values": {"mean_charges_e": {"Sr": 1.32, "In": -0.88}, "charges_of_unlike_sites_e": {"In1": -0.84, "In2": -0.9}, "mean_basin_volumes_Å3": {"Sr": 23.1, "In": 38.9}}, "structure": {"cell": {"a": 6.329, "b": 11.741, "c": 8.771}, "sites": [["Sr", "8f", 0, 0.1549, 0.398], ["In", "4a", 0, 0, 0], ["In", "8e", 0.25, 0.3911, 0.25]], "relaxed_in": "r²SCAN", "starting_structure": "a calculated one from the Alexandria database"}, "ground_state": {"method": "r²SCAN", "program": "our DFT code", "energy_above_hull_meV_per_atom": 83, "magnetic_order": "none"}, "notes_on_the_results": {"notes": ["The remaining notes are on the crystal's structure and ground state.", "Another structure of this formula, one from Alexandria in space group Fdd2, lies 37 meV per atom below the crystal."]}, "run_times": {"this_property": ["Our DFT code, r²SCAN single point with Bader charges (10 atoms, 320 k-points): 68 s on 4 vCPUs (Intel Xeon)."]}}